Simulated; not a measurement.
{"formula": "U2SiO8·2H2O", "space_group": "Fddd", "property": "lattice thermal conductivity", "of": {"temperature_K": 300}, "method": {"name": "the phonons' Boltzmann equation with three-phonon, four-phonon and isotope scattering, and wave-like tunnelling between branches, on forces from r²SCAN", "program": "The DFT code, phono3py 4.13 and FourPhonon 1.3, with our own scripts for the force constants", "known_error": "In our tests near 300 K, some in PBEsol, crystals that were too anharmonic for this method or had imaginary modes came out at 0.3 to 4 times the measured value."}, "notes": ["An element's sites are numbered in the order in which the structure lists them.", "Wavevectors q are in the reciprocal axes of the conventional cell.", "The vibrations are calculated without spin–orbit coupling, which can shift them with such heavy atoms.", "The remaining notes are on the crystal's structure and ground state.", "Where empty 5f levels set the gap, that in r²SCAN can be far narrower than a hybrid functional's, and we haven't tested it against measurement.", "With spin–orbit coupling a gap in r²SCAN is usually too narrow, so it needn't be nearer the real one than the gap without."], "caution": "Some of these results are doubtful; see the notes after them.", "structure": {"origin_choice": 2, "cell": {"a": 8.092, "b": 11.398, "c": 18.774}, "sites": [["U", "16g", 0.125, 0.125, 0.2938], ["H", "32h", 0.0365, 0.0935, 0.4505], ["Si", "8a", 0.125, 0.125, 0.125], ["O", "16g", 0.125, 0.125, 0.4212], ["O", "32h", 0.023, 0.0443, 0.0682], ["O", "32h", 0.0629, 0.2915, 0.5447]], "relaxed_in": "r²SCAN", "starting_structure": "a measured one from the Crystallography Open Database"}, "values": {"conductivity_W_per_m_K": null}, "ground_state": {"method": "r²SCAN", "program": "dft", "energy_above_hull_meV_per_atom": 4, "magnetic_order": "none"}, "notes_on_the_results": {"notes": ["The conductivity isn't settled, since at 300 K the calculated widths of its phonons are on average 53.5% of their frequencies, counting none as over 100%, and we trust this perturbation theory only up to 8%. Without four-phonon scattering, whose calculated rates are unsure once they are so high, the mean width would be 8.9%. The fitted force constants give no imaginary phonon.", "The solution itself came to 1.49 W/(m K), as a mean over directions. That and the figures below may be far off, and count as no values. In our tests, crystals that were too anharmonic mostly came out at 0.4 to 0.9 times their measured conductivities, but CuI at 4 times. The force constants were fitted to the forces in 44 randomly displaced supercells, with Born charges found by perturbation theory with r²SCAN.", "By direction, the solution came to 2.28 W/(m K) along a, 0.94 along b and 1.25 along c.", "The heat capacity is 2.12 MJ/(m³ K). In displacements as large as classical thermal motion's, the cubic forces are 17% of the harmonic ones. The strongest bonds set that figure, which says little of a loosely held atom. Over all the modes, most of which carry little heat, the phonons' widths are on average 53.5% of their frequencies, and would be 8.9% without four-phonon scattering. Four-phonon collisions make 66% of the scattering of those that carry the heat.", "Half of the heat is carried by phonons below 30 cm⁻¹, and nine tenths below 842, in a spectrum that reaches 3672 and whose widest gap runs from 1546 to 3566. Half is carried by free paths of over 3.3 nm, in modes that hold 0.39% of the heat capacity. Half is carried by phonons that are faster than 2.0 km/s, and half by those that live longer than 1.7 ps. These medians follow whichever modes still carry the heat, so more scattering can raise them. Those figures are of the mean over directions. In the worst one, half of the heat is carried by modes that hold 0.56% of the heat capacity, and the carriers' velocities have a median component that way of 1.4 km/s, and their lifetimes a median of 0.50 ps. In the best, those are 0.15%, 1.8 km/s and 2.2 ps.", "By frequency, in steps of 100 cm⁻¹ from zero, the shares of the heat are 77, 5, 4, 2, 0, 0, 0, 0 and 7%, with 5% above 900. By branch, counted from the lowest at each wavevector, the first 6 carry 23, 18, 25, 2, 2 and 1%, and the other 96 together 29%.", "These are the 8 modes with the largest shares of the heat on this mesh of 180 wavevectors, each with its number of equivalent wavevectors, its frequency, speed and lifetime, and their joint share: branch 3 at q = (0, 0, 1/3), ×2, 29 cm⁻¹, 4.7 km/s, 9.3 ps, 16.1%; branch 1 at q = (1/5, 0, 0), ×2, 15 cm⁻¹, 1.8 km/s, 12 ps, 5.1%; branch 2 at q = (1/5, 0, 0), ×2, 23 cm⁻¹, 2.5 km/s, 5.2 ps, 4.2%; branch 3 at q = (1/5, 0, 0), ×2, 31 cm⁻¹, 3.2 km/s, 3.0 ps, 4.0%; branch 1 at q = (1/5, 1/3, 1/3), ×8, 30 cm⁻¹, 1.7 km/s, 2.9 ps, 3.5%; branch 2 at q = (1/5, 0, 1/3), ×4, 27 cm⁻¹, 2.5 km/s, 2.3 ps, 3.0%; branch 1 at q = (1/5, 0, 1/3), ×4, 23 cm⁻¹, 2.1 km/s, 3.1 ps, 3.0%; branch 1 at q = (0, 0, 1/3), ×2, 11 cm⁻¹, 1.9 km/s, 9.6 ps, 2.6%. The modes nearest Γ also stand for the longer waves that the mesh misses, so their shares, and those of the lowest frequencies, depend on the mesh. The four-phonon rates are sampled at random, so the lifetime and share of a mode that is scattered mostly that way can be far off.", "It would be 43% higher without four-phonon scattering, the same with one isotope of each element, and 1% higher by relaxation times. Tunnelling between modes gives 90% of it, or 1.3 W/(m K), which is left out of the shares of the heat above. In grains of 100 nm, whose walls scatter every phonon, it is 1.47 W/(m K), or 99% as much. That includes 1.3 W/(m K) of tunnelling, which was calculated again with the walls' scattering added to the modes' widths. Of the heat in those grains, tunnelling aside, half is carried below 34 cm⁻¹ and nine tenths below 848, and the lowest three branches carry 62%. With tunnelling, the conductivity within such a grain is 2.26 W/(m K) along a, 0.94 along b and 1.22 along c. Tunnelling isn't calculated again for the mean values without four-phonon scattering and with one isotope of each element, but is held at 1.3 W/(m K).", "By the fitted force constants, the lowest optical mode at Γ is 41 cm⁻¹, with 59% of its kinetic energy on U and 35% on O (19% on O1 and 14% on O3); and the lowest mode of the waves that double the cell, at the zone-boundary point q = (0, 0, 1), is 29 cm⁻¹, moving the atoms mostly along a, with 67% of its kinetic energy on U and 27% on O (11% on O3). Under 40 cm⁻¹ the fit can be off by tens of cm⁻¹, and can hide a weak instability. A mode can be low because its atoms are heavy, so these shares needn't show which atom is held most loosely.", "At 300 K its phonons are strongly damped. Heat then also shifts their frequencies, which is left out, and can change the value by a third or more. The widths and the four-phonon share may be too high, and the conductivity too low, since the crystal has stiff bonds, with phonons up to 3672 cm⁻¹, and where such bonds swing, as in a molecular ion, this method can overstate four-phonon scattering. Hydrogen's zero-point motion is large, and its effect on the force constants is left out. In our test, r²SCAN gave LiH 1.5 times its measured conductivity, and NaH 3 times a pressed pellet's.", "A separate calculation of its harmonic spectrum, by frozen waves, found no imaginary mode at its own wavevectors."]}, "run_times": {"this_property": ["Drawing of randomly displaced supercells: 3 s on 4 vCPUs (AMD EPYC).", "r²SCAN single point, 48 runs: from 12 s (102 atoms, 2 k-points) to 37 s (170 atoms, 4 k-points) on 16 vCPUs (AMD EPYC), summing to 16 min.", "r²SCAN DFPT permittivity and Born charges with their ground state (34 atoms, 45 k-points, 96-point k-mesh for the field's response in a reduced basis): 7.9 min on 16 vCPUs (AMD EPYC).", "phono3py and FourPhonon, phonon Boltzmann transport with three-phonon scattering and randomly sampled four-phonon processes, after a fit of force constants to given forces (34 atoms, 180 three-phonon q-points): 7.6 min on 16 vCPUs (AMD EPYC).", "Together these used 8.4 vCPU-hours."]}}